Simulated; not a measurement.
{"formula": "NiPdGe", "space_group": "P4/nmm", "property": "dilute substitutional solute", "of": {"solute": "Ga"}, "method": {"name": "r²SCAN supercell, relaxed in a fixed cell and corrected for its strain", "program": "dft", "known_error": "In pure non-magnetic metals, plain r²SCAN missed 22 measured heats of solution by 0.13 eV on average and up to 0.5, 32 changes of volume by 0.6 Å³ and up to 3.8, with transition metals' the worst, and 18 bindings with a vacancy by 0.07 eV and up to 0.2, and all three heats at saturation were 0.3 to 0.7 eV too high; no compound was checked."}, "notes": ["One atom of Ga took the place of one of Ge or Pd or Ni in a supercell of 48 atoms that repeats every 9.5 Å, and the atoms were relaxed in the fixed cell. Each of three unlike sites was calculated."], "caution": "The crystal's structure or ground state is in some doubt; see the notes after the results.", "structure": {"origin_choice": 2, "cell": {"a": 3.609, "c": 6.214}, "sites": [["Ni", "2a", 0.75, 0.25, 0], ["Pd", "2c", 0.25, 0.25, 0.3604], ["Ge", "2c", 0.25, 0.25, 0.7561]], "relaxed_in": "r²SCAN", "starting_structure": "a calculated one from the Materials Project"}, "values": {"replaces": "Ge", "heat_of_solution_from_its_element_eV": -1.39, "chemical_potential_of_the_replaced_atom_for_that_heat_from_its_element_eV": -1.06, "heat_of_solution_at_saturation_eV": -0.18, "change_of_volume_Å3_per_solute_atom": -0.7}, "ground_state": {"method": "r²SCAN", "program": "dft", "energy_above_hull_meV_per_atom": 0, "magnetic_order": "none"}, "notes_on_the_results": {"notes": ["Its heat of solution on Ge is −1.39 eV, counted from α-Ga (space group Cmce), so dissolving it gives off heat. That is for the growth of the host that favours the solute most, with a chemical potential, counted from the element at 0 K, of −1.06 eV for Ge, in equilibrium with elemental Ni and solid Pd₂Ge from the Materials Project. The heat would be 1.54 eV on Pd and 1.62 eV on Ni, in the growth that favours each. So those differences needn't be site preferences. The Ga prefers the site of Ge to that of Pd by 3.46 eV where the host is grown poorest in Ge, and the site of Ge to that of Pd by 1.93 eV where it is poorest in Pd or Ni. At saturation the heat on Ge is −0.18 eV, with chemical potentials, counted from the elements at 0 K, of −0.73 eV for Ga and −0.58 eV for Ge, in equilibrium with solid Ni₅Ga₃ from the Materials Project, solid Pd₂Ga from the Materials Project and solid Ni₁₅GaGe₄ from Alexandria. That heat depends on how stable solid Ni₁₅GaGe₄ really is, for which only a predicted structure was used. With little or no cost even then, it may dissolve far beyond the dilute limit, or form a compound that isn't listed.", "With the Ga on Ge, relaxing moves the nearest atoms: 4 Ni by 0.01 Å outwards; 5 Pd by 0.01 Å outwards on average. The Ga ends 0.05 Å off the site, and as nearest neighbours has 4 Ni at 2.40 Å and 5 Pd at 2.48 to 2.63 Å. By the cell's stress and the host's bulk modulus, each atom of Ga would shrink the crystal by 0.7 Å³, or 5% of a mean atom's volume. This state has no moments, and no run started with one on the solute.", "On Pd the Ga would change the volume by +4.6 Å³, and has 5 Ge at 2.55 to 2.67 Å and 4 Ni at 2.61 Å. On Ni it would change the volume by +7.4 Å³, and has 4 Ni at 2.47 Å, 4 Ge at 2.57 Å and 4 Pd at 2.83 Å.", "No site between the atoms was calculated. Each cell was relaxed again after the Ga had been pushed 0.3 Å off its place, so that no symmetry could hold it. That gained no more than 0.02 eV. A lower form may still have been missed. Zero-point motion and the entropy of vibrations are left out.", "The remaining notes are on the crystal's structure and ground state.", "Learned potentials relaxed some other structures of this formula and put them higher, and DFT didn't calculate them, so one may still be lower."]}, "run_times": {"this_property": ["Choice of a supercell: 3 s on 16 vCPUs (AMD EPYC).", "r²SCAN single point, 3 runs (6 atoms, 1,728 k-points): 14 to 16 s each on 4 vCPUs (AMD EPYC), summing to 45 s.", "r²SCAN single point, 6 runs (48 atoms): from 32 s (3×3×3 k-mesh, spin-polarised) to 81 s (6×6×6 k-mesh) on 16 vCPUs (AMD EPYC), summing to 5.4 min.", "r²SCAN relaxation in a fixed cell, 9 runs (48 atoms, 3×3×3 k-mesh): from 22 s (4 steps) to 68 s (5 steps) on 16 vCPUs (AMD EPYC), summing to 6.2 min.", "Together these used 3.1 vCPU-hours.", "Its runs, timed or not, include those on the perfect crystal, but not any shared ones behind its elements' energies and its competing phases."]}}